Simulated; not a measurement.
{"formula": "CsFeAlH6", "space_group": "P312", "property": "effective masses", "method": {"name": "r²SCAN without spin–orbit coupling or phonons, as the bare bands' conductivity masses, averaged over each edge's carriers at 300 K", "program": "The DFT code and BoltzTraP2 26.3.1"}, "notes": ["A carrier's mass is the harmonic mean over directions.", "The distance to the next band is the least at one k-point, among the states within 0.1 eV of the edge.", "Coordinates of k are in the reciprocal axes of the conventional cell.", "The remaining notes are on the crystal's structure and ground state.", "The gap in r²SCAN is typically 20 to 30% too narrow, by our tests."], "caution": "Some of these results are doubtful; see the notes after them.", "structure": {"cell": {"a": 4.31, "c": 6.563}, "sites": [["Cs", "1a", 0, 0, 0], ["Fe", "1d", "1/3", "2/3", 0.5], ["Al", "1f", "2/3", "1/3", 0.5], ["H", "6l", 0.0392, 0.3809, 0.3516]], "relaxed_in": "r²SCAN", "starting_structure": "a calculated one from the Alexandria database"}, "values": {"electron_mass_mₑ": 1.1, "electron_masses_by_direction_mₑ": {"in the ab plane": 1.1, "along c": 1.3}, "electron_density_of_states_mass_mₑ": 2.4, "effective_density_of_conduction_states_at_300_K_per_cm3": 9.3e+19, "conduction_bottom_at": "L", "distance_to_the_next_conduction_band_eV": 1.18, "hole_mass_mₑ": 10, "hole_masses_by_direction_mₑ": {"in the ab plane": 8.4, "along c": 16}, "hole_density_of_states_mass_mₑ": 12, "effective_density_of_valence_states_at_300_K_per_cm3": 1.1e+21, "valence_top_at": "near k = (0.34, 0.32, 0.14)", "distance_to_the_next_valence_band_eV": 0.15}, "ground_state": {"method": "r²SCAN", "program": "dft", "energy_above_hull_meV_per_atom": 0, "magnetic_order": "none"}, "notes_on_the_results": {"notes": ["HSE06 puts the conduction bottom at Γ, so the electrons' masses may differ from these.", "HSE06 puts the valence top near k = (0.34, 0.32, 0.09), so the holes' masses may differ from these.", "The gap of these bands, 1.69 eV, is well under HSE06's with spin–orbit coupling, 2.94, but HSE06 can overstate the gaps of such compounds, so either may be the nearer."], "on_the_method": {"known_error": "We have no test on bands as narrow as its holes', whose masses depend strongly on the functional, and whose real carriers often hop as small polarons."}}, "run_times": {"this_property": ["r²SCAN single point with band energies, 3 runs (9 atoms, 81 k-points): from 6 s (bands at 1 k-point) to 9 s (bands at 83 k-points) on 4 vCPUs (Intel Xeon), summing to 24 s.", "r²SCAN single point with band energies, 3 runs (9 atoms, 81 k-points): from 7 s (bands at 254 k-points) to 7 s (bands at 320 k-points) on 16 vCPUs, summing to 21 s.", "BoltzTraP2, band interpolation and Boltzmann transport (9 atoms, 4 bands, 381 irreducible k-points): 9 s on 4 vCPUs (Intel Xeon).", "Together these used 7.8 vCPU-minutes."]}}